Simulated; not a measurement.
{"formula": "Sr2AgSi", "space_group": "P2_1/m", "property": "electric field gradients and quadrupole couplings", "method": {"name": "r²SCAN", "program": "dft", "known_error": "In our tests on 74 crystals, 83 quadrupole couplings of various elements lay typically 10% from the measured ones, and within 25% four times in five, though small ones can be far off."}, "notes": ["The gradients are for atoms at rest. Vzz is the tensor's principal value of largest size. A coupling is the size of eQVzz/h, for the isotope's tabulated quadrupole moment Q (Stone, IAEA, INDC(NDS)-0833, 2021). A site's number counts its element's sites in the structure's order."], "caution": "Some of these results are doubtful; see the notes after them.", "values": {"sites": {"Sr1": {"Vzz_1e21_V_per_m2": 2.19, "asymmetry": 0.81, "Vzz_axis": "at 33° to its shortest bond (to Ag)", "isotope": "87Sr", "quadrupole_coupling_size_MHz": 16.1, "highest_NQR_line_MHz": 2.54}, "Sr2": {"Vzz_1e21_V_per_m2": -1.64, "asymmetry": 0.54, "Vzz_axis": "towards a neighbouring Si", "isotope": "87Sr", "quadrupole_coupling_size_MHz": 12.1, "highest_NQR_line_MHz": 1.97}, "Ag": {"Vzz_1e21_V_per_m2": 17.5, "asymmetry": 0.91}, "Si": {"Vzz_1e21_V_per_m2": 1.69, "asymmetry": 0.62}}}, "structure": {"cell": {"a": 6.211, "b": 4.633, "c": 8.878, "beta": 109.16}, "sites": [["Sr", "2e", 0.2066, 0.25, 0.4318], ["Sr", "2e", 0.7154, 0.25, 0.926], ["Ag", "2e", 0.6727, 0.25, 0.2736], ["Si", "2e", 0.1569, 0.25, 0.7852]], "relaxed_in": "r²SCAN", "starting_structure": "a calculated one from the Alexandria database"}, "ground_state": {"method": "r²SCAN", "program": "dft", "energy_above_hull_meV_per_atom": 57, "magnetic_order": "none"}, "notes_on_the_results": {"notes": ["At Ag and Si, a coarser mesh of k-points may change the gradient by up to a quarter, or by 0.04 × 10²¹ V/m² where it is small.", "Where the asymmetry is near 1, Vzz's sign and axis say little."]}, "run_times": {"this_property": ["r²SCAN single point with electric field gradients, 2 runs (8 atoms): 19 s (1,584 k-points) and 19 s (756 k-points) on 16 vCPUs."]}}